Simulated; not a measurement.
{"material": "amorphous Ge₇₃Si₁₁Zn₁₀Ti₆ oxide", "nominal_atomic_percent": {"Ge": 25.17, "O": 65.52, "Si": 3.79, "Ti": 2.07, "Zn": 3.45}, "how_its_cells_were_made": "The learned potential PET-MAD-S 1.6 cooled 6 melts of about 100 atoms (starting temperature 3200 to 3900 K) at 71 to 85 K/ps, with its pressure corrected to DFT's, to 45% of their starting temperature, and then to 300 K in a few ps. VASP, in r²SCAN+rVV10 without spin, then relaxed each glass's atoms and volume at 0 K. Springs kept the hot anions from pairing. So fast a quench leaves more disorder than a real glass has, and the composition may really crystallise or unmix.", "cell": "Number 1 of 6. One cell's values scatter about the glass's.", "atoms_in_the_cell": {"Ge": 25, "O": 65, "Si": 4, "Ti": 2, "Zn": 3}, "structure": {"method": "A learned potential's quench, last relaxed in r²SCAN+rVV10 by our DFT code.", "cubic_cell_side_angstrom": 11.259, "positions_angstrom": {"Ge": [[5.48, 6.17, 5.09], [6.26, 4.32, 1.02], [0.07, 4.4, 0.79], [5.59, 3.04, 5.06], [8.45, 0.07, 10.89], [8.88, 2.5, 1.44], [0.03, 10.29, 0.43], [1.09, 7.54, 8.14], [8.5, 5.76, 5.95], [3.34, 6.88, 0.75], [6.17, 7.05, 2.26], [4.66, 0.55, 3.25], [10.31, 1.79, 4.2], [2.73, 9.25, 10.23], [1.08, 2.42, 7.75], [9.86, 8.94, 3.16], [7.17, 10.43, 7.96], [2.29, 6.44, 5.53], [9.4, 3.64, 8.42], [6.68, 7.41, 7.89], [0.76, 9.25, 5.47], [1.88, 0.87, 4.79], [1.38, 3.72, 3.68], [4.68, 0.37, 9.42], [1.27, 1.78, 10.68]], "O": [[4.02, 0.93, 1.68], [1.62, 7.88, 4.78], [3.42, 0.04, 4.32], [5.52, 10.28, 8.76], [3.34, 5.75, 10.64], [2.08, 7.07, 1.85], [5.27, 1.44, 10.69], [7.08, 2.93, 5.95], [4.01, 6.67, 5.83], [10.96, 3.44, 4.17], [8.88, 4.99, 7.41], [8.94, 9.86, 7.82], [5.31, 6.91, 8.79], [8.42, 5.0, 4.46], [2.52, 8.27, 8.79], [6.25, 5.08, 10.72], [11.0, 6.01, 0.21], [9.26, 1.58, 0.02], [9.19, 1.56, 2.86], [0.94, 1.22, 9.05], [2.07, 5.06, 4.55], [11.12, 9.42, 1.96], [9.92, 7.25, 2.68], [5.66, 1.87, 3.8], [2.42, 2.36, 3.81], [8.23, 7.31, 8.74], [2.5, 3.38, 8.12], [6.68, 8.9, 7.05], [7.34, 10.99, 0.94], [3.83, 8.44, 0.04], [4.22, 3.06, 6.12], [6.71, 8.48, 1.48], [4.73, 6.31, 1.68], [9.13, 4.29, 9.98], [9.75, 4.05, 1.62], [9.35, 1.49, 5.61], [4.71, 3.5, 1.14], [0.3, 3.23, 10.81], [3.17, 10.91, 10.03], [9.75, 10.13, 10.9], [7.22, 2.93, 1.39], [1.09, 9.16, 10.88], [10.47, 9.4, 4.7], [5.78, 10.47, 3.02], [2.86, 2.34, 11.02], [10.81, 7.3, 8.95], [7.12, 0.4, 6.7], [7.17, 5.62, 1.93], [4.94, 4.01, 8.49], [0.33, 0.66, 3.88], [1.62, 10.65, 5.86], [8.34, 9.76, 3.08], [1.31, 4.27, 2.0], [5.5, 4.63, 4.3], [0.76, 0.6, 0.62], [6.7, 6.2, 6.44], [11.05, 3.56, 7.85], [8.54, 2.21, 7.99], [9.18, 7.36, 6.09], [6.12, 7.35, 3.98], [4.27, 1.4, 8.08], [7.63, 0.15, 9.42], [1.58, 6.22, 7.13], [0.22, 8.71, 7.09], [1.28, 1.92, 6.12]], "Si": [[4.0, 2.94, 7.72], [7.03, 9.96, 2.14], [8.03, 1.73, 6.53], [4.24, 2.05, 0.55]], "Ti": [[4.84, 5.39, 9.65], [9.56, 8.25, 7.65]], "Zn": [[0.31, 7.38, 1.5], [9.7, 6.06, 9.92], [9.04, 5.54, 2.79]]}}, "density": {"method": "The volume that VASP's r²SCAN+rVV10 gave after the learned potential's quench.", "known_error": "It was 4% from the measured density (root mean square) in 45 oxide glasses and dense films.", "g_per_cm3": 3.79}, "thermal_conductivity": {"method": "Calculated by the harmonic theory of Allen and Feldman, in r²SCAN+rVV10 without spin, by our plane-wave PAW DFT code. That relaxed the cell's atoms again at its volume, to 0.003 eV/Å, and found its force constants by perturbation theory, at 500 eV and Γ. They were interpolated to 4×4×4 wavevectors, with the long-ranged forces of the Born charges. A mode's diffusivity sums its couplings to the others by the heat flux, and we gave that sum's delta function a Gaussian's standard deviation of 1.1 meV, which is four spacings of the lower half of the modes. The modes have Bose–Einstein statistics, and the structure is frozen at every temperature. Anharmonicity, the long free paths of sound waves, any electrons' heat and a film's interfaces are left out.", "known_error": "It usually reads low, and it failed its check on films. For about 55 bulk oxide glasses at room temperature, it gave a median 0.8 of the measured value, and 0.65 to 1.1 for eight in ten. About a quarter of those were measured as diffusivities, which we multiplied by our own heat capacities. For 19 oxide and nitride films the median was 0.8 too, but that range was 0.5 to 1.6, and it predicted the changes between one laboratory's films no better than assuming none. In–Zn and In–Ga–Zn oxides read 0.45 to 0.75, and no oxide of Hf or Zr could be checked. Other temperatures are nearly unchecked, and the cold values can be much lower still, as Si₃N₄'s was at 100 K.", "at_300_k_w_per_m_k": 0.661, "along_x_y_and_z_at_300_k_w_per_m_k": [0.687, 0.676, 0.62], "by_temperature_w_per_m_k": {"100 K": 0.418, "150 K": 0.524, "200 K": 0.588, "250 K": 0.631, "300 K": 0.661, "400 K": 0.701, "500 K": 0.725, "600 K": 0.741}}, "dielectric_response": {"method": "Perturbation theory in r²SCAN+rVV10 by our DFT code, on a shifted 2×2×2 mesh, with the ions' part from the harmonic modes at Γ. One soft mode can dominate that part in a cell.", "known_error": "These weren't themselves checked against measurements. In 356 oxide cells both constants were a median 2% above those of a method in VASP, whose static constant erred by about 25% against measured oxides. That one was 1.6 to 1.8 times too high for five of nine films with much La or Zr, and only 0.4 to 0.6 of the four highest measured constants, those of Nb₂O₅, SrTa₂O₆, LaLuO₃ and a bismuth borate.", "electronic_dielectric_constant": 2.86, "static_dielectric_constant": 6.77, "mean_born_charges_e": {"Ge": 3.4, "O": -1.74, "Si": 3.48, "Ti": 3.74, "Zn": 2.12}}, "run_times": ["r²SCAN+rVV10 relaxation, perturbation theory with a field and Allen–Feldman sums in our DFT code (99 atoms): 574 s on 16 vCPUs (AMD EPYC)."]}